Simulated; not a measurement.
{"formula": "Mo3N2Cl11", "space_group": "Pca2_1", "property": "band gap", "method": {"name": "HSE06, without phonons or spin–orbit coupling", "program": "dft", "known_error": "In our one test on a magnet of a 4d or 5d metal HSE06's gap was about 2 eV wider than the measured one, and in 44 magnetic insulators of 3d metals it missed by 0.7 eV on average."}, "notes": ["An atomic sphere holds only a third to three quarters of a 4d or 5d ion's spin.", "The remaining notes are on the crystal's structure and ground state.", "r²SCAN+U+rVV10 can choose the wrong magnetic order, or give one to a crystal that really has none.", "A U can give moments to a compound with one d electron that really has none, as it does the metal SrVO₃, and VO₂, whose ions really pair."], "caution": "The crystal's structure or ground state is in some doubt; see the notes after the results.", "structure": {"cell": {"a": 12.552, "b": 9.875, "c": 13.436}, "sites": [["Mo", "4a", 0.0324, 0.1736, 0], ["Mo", "4a", 0.1814, 0.3797, 0.1881], ["Mo", "4a", 0.232, 0.7147, 0.6066], ["N", "4a", 0.1072, 0.2829, 0.114], ["N", "4a", 0.1161, 0.7598, 0.5559], ["Cl", "4a", 0.0079, 0.0181, 0.1228], ["Cl", "4a", 0.0266, 0.3774, 0.922], ["Cl", "4a", 0.0474, 0.9527, 0.3788], ["Cl", "4a", 0.0788, 0.5819, 0.1762], ["Cl", "4a", 0.1135, 0.3292, 0.3391], ["Cl", "4a", 0.1549, 0.7692, 0.9809], ["Cl", "4a", 0.1698, 0.249, 0.6999], ["Cl", "4a", 0.174, 0.5862, 0.7498], ["Cl", "4a", 0.1996, 0.111, 0.9502], ["Cl", "4a", 0.2293, 0.482, 0.5356], ["Cl", "4a", 0.2414, 0.8951, 0.2066]], "relaxed_in": "r²SCAN+U+rVV10 (U = 2.7 eV on Mo)", "starting_structure": "a measured one from the Crystallography Open Database"}, "values": {"band_gap_eV": 1.47, "gap_type": "direct", "valence_top_at": "Γ", "conduction_bottom_at": "Γ", "least_direct_gap_eV": 1.47, "sizes_of_the_largest_moments_within_atomic_spheres_μB": {"Mo": 0.54}}, "ground_state": {"method": "r²SCAN+U+rVV10", "program": "dft", "energy_above_hull_meV_per_atom": 281, "band_gap_eV": 1.03, "magnetic_order": "ferromagnetic", "kind_of_order_is_decided_in_this_method": false}, "notes_on_the_results": {"notes": ["Both edges belong to the majority spin.", "The remaining notes are on the crystal's structure and ground state.", "The magnetic order is undecided, since the lowest states are too close to rank with confidence. The spins lie 7.2 Å or more apart and hardly couple, so they would be paramagnetic at all but the lowest temperatures.", "The gap in r²SCAN+U+rVV10 may be too narrow, but a U on Mo or W can also open a gap in a crystal that is really a metal."]}, "run_times": {"this_property": ["HSE06 single point, 2 runs (64 atoms, 4 k-points, spin-polarised): 3.2 to 5.7 min each on 32 vCPUs (Intel Xeon).", "PBEsol+U single point, 2 runs (64 atoms, 2 k-points, spin-polarised): 47 to 60 s each on 4 vCPUs (Intel Xeon).", "PBEsol+U search for the lowest filling of the orbitals (64 atoms, 2 k-points, spin-polarised, light settings): 9.8 min on 16 vCPUs (Intel Xeon).", "Together these used 7.5 vCPU-hours."]}}